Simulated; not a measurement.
{"formula": "BaCrSn2Cl8", "space_group": "P-1", "property": "effective masses", "method": {"name": "r²SCAN+U+rVV10 without spin–orbit coupling or phonons, as the bare bands' conductivity masses, averaged over each edge's carriers at 300 K", "program": "The DFT code and BoltzTraP2 26.3.1"}, "notes": ["A carrier's mass is the harmonic mean over directions.", "The distance to the next band is the least at one k-point, among the states within 0.1 eV of the edge.", "The moments are held in their order, which a real crystal may have lost at 300 K. Another order, even of nearly the same energy, can halve or double a heavy mass.", "Values are capped at 50 mₑ. A heavier mass is only rough, and the interpolation's noise can make it far too light.", "These masses can depend strongly on the U, and with the same U two codes differed by a quarter in one of our tests. Real carriers in such a crystal may hop as small polarons, which are left out.", "The remaining notes are on the crystal's structure and ground state.", "In our tests on five chlorides and bromides, the gap in r²SCAN with a U was up to 1.5 eV too narrow.", "r²SCAN+U+rVV10 can choose the wrong magnetic order, or give one to a crystal that really has none."], "caution": "Some of these results are doubtful; see the notes after them.", "values": {"electron_mass_mₑ": 3.9, "electron_masses_by_direction_mₑ": {"along [1−10]": 1.3, "at 21° from [10−1]": "over 50", "at 20° from [111]": "over 50"}, "electron_density_of_states_mass_mₑ": 7.6, "effective_density_of_conduction_states_at_300_K_per_cm3": 5.2e+20, "distance_to_the_next_conduction_band_of_its_spin_eV": 1.3, "hole_mass_mₑ": 31, "hole_masses_by_direction_mₑ": {"at 12° from [110]": 22, "at 12° from [1−10]": 30, "at 15° from the normal to the ab plane": "over 50"}, "hole_density_of_states_mass_mₑ": 13, "effective_density_of_valence_states_at_300_K_per_cm3": 1.1e+21, "distance_to_the_next_valence_band_of_its_spin_eV": 0.58}, "structure": {"cell": {"a": 6.005, "b": 6.672, "c": 8.773, "alpha": 88.85, "beta": 88.88, "gamma": 86.81}, "sites": [["Ba", "1a", 0, 0, 0], ["Cr", "1b", 0, 0, 0.5], ["Sn", "2i", 0.5287, 0.4964, 0.7258], ["Cl", "2i", 0.216, 0.8309, 0.7004], ["Cl", "2i", 0.2601, 0.8989, 0.2989], ["Cl", "2i", 0.2502, 0.3452, 0.5494], ["Cl", "2i", 0.2768, 0.3569, 0.9548]], "relaxed_in": "r²SCAN+U+rVV10 (U = 1 eV on Cr)", "starting_structure": "a calculated one from the Alexandria database"}, "ground_state": {"method": "r²SCAN+U+rVV10", "program": "dft", "energy_above_hull_meV_per_atom": 84, "magnetic_order": "antiferromagnetic"}, "notes_on_the_results": {"notes": ["Electrons: 1.31 mₑ along [1−10], 110 at 21° from [10−1] and 1400 at 20° from [111], with a harmonic mean of 3.87. Their density-of-states mass, with all bands and valleys, is 7.58 mₑ. At the edge's own wavevector, the next band of its spin lies 1.53 eV higher. Among the states within 0.1 eV of the edge, that vertical distance falls to about 1.30 eV.", "Holes: 21.6 mₑ at 12° from [110], 30.5 at 12° from [1−10] and 56 at 15° from the normal to the ab plane, with a harmonic mean of 31.0. Their density-of-states mass, with all bands and valleys, is 12.8 mₑ. At the edge's own wavevector, the next band of its spin lies 0.73 eV lower. Among the states within 0.1 eV of the edge, that vertical distance falls to about 0.58 eV.", "HSE06 puts a band edge in another valley, so the masses may differ from these.", "The gap of these bands, 1.72 eV, is well under HSE06's, 3.16, but HSE06 can overstate the gaps of such compounds, so either may be the nearer.", "The magnetic cell is twice as large as the crystal's primitive cell. That folds the bands, so the next band can be the same one, brought from another wavevector."], "on_the_method": {"known_error": "We have no test on magnets or on bands as narrow as its electrons' and holes', whose masses depend strongly on the functional and the U, and whose real carriers often hop as small polarons."}}, "run_times": {"this_property": ["r²SCAN+U+rVV10 single point with band energies, 5 runs (24 atoms, 60 k-points, spin-polarised): from 15 s (bands at 1 k-point) to 1.7 min (bands at 320 k-points) on 16 vCPUs (AMD EPYC), summing to 5.2 min.", "BoltzTraP2, band interpolation and Boltzmann transport (24 atoms, 4 bands, 311 irreducible k-points): 2 s on 4 vCPUs (AMD EPYC).", "Together these used 83 vCPU-minutes."]}}